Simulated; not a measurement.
{"formula": "CaNi2As2", "space_group": "P4/nmm", "property": "plasma frequency and Fermi velocity", "method": {"name": "r²SCAN", "program": "The DFT code and BoltzTraP2 26.3.1", "known_error": "In our tests on 28 metals, its plasma frequencies missed the measured ones by 13% in the median and were mostly too high, most of all in the magnets Fe and FeSn, at 1.7 and 2.6 times the measured."}, "notes": ["BoltzTraP2 interpolated the bands from 798 irreducible k-points. The sums over the Fermi surface are at 300 K, without spin–orbit coupling. The plasma frequency is Drude's, unscreened. All electrons are taken to have one mean free path λ, which isn't calculated. Correlations that make electrons heavier are left out."], "caution": "The crystal's structure or ground state is in some doubt; see the notes after the results.", "structure": {"origin_choice": 2, "cell": {"a": 4.125, "c": 9.511}, "sites": [["Ca", "2c", 0.25, 0.25, 0.2478], ["Ni", "2a", 0.75, 0.25, 0], ["Ni", "2c", 0.25, 0.25, 0.6221], ["As", "2b", 0.75, 0.25, 0.5], ["As", "2c", 0.25, 0.25, 0.8693]], "relaxed_in": "r²SCAN", "starting_structure": "a calculated one from the Alexandria database"}, "values": {"plasma_frequency_eV": 3.91, "rms_fermi_velocity_1e5_m_per_s": 4.1, "resistivity_times_mean_free_path_1e-16_ohm_m2": 14.8, "lowest_plasma_frequency_eV": 3.27, "highest_plasma_frequency_eV": 4.2, "resistivity_times_mean_free_path_along_best_axis_1e-16_ohm_m2": 12.7, "resistivity_times_mean_free_path_along_worst_axis_1e-16_ohm_m2": 22.3}, "measured": ["Measured on Ca(NiAs)2 (I4/mmm): plasma energy 4.34 eV (single crystal, in the basal plane, 300 K, ab-plane reflectance)."], "ground_state": {"method": "r²SCAN", "program": "dft", "energy_above_hull_meV_per_atom": 9, "magnetic_order": "none"}, "notes_on_the_results": {"notes": ["The plasma frequency is 4.20 eV in the ab plane and 3.27 along c, with a root mean square of 3.91. On their own k-mesh, these sums have 0.56 states per eV and atom at the Fermi level.", "The resistivity times λ is 12.7 × 10⁻¹⁶ Ω m² in the ab plane and 22.3 along c, with a harmonic mean of 14.8.", "The remaining notes are on the crystal's structure and ground state.", "The crystal lies 9 meV per atom above another structure of this formula, one from the Materials Project in space group I4/mmm."]}, "run_times": {"this_property": ["r²SCAN single point with band energies (10 atoms, 256 k-points, bands at 56 k-points): 41 s on 4 vCPUs (Intel Xeon).", "r²SCAN single point with band energies, 6 runs (10 atoms, 256 k-points): from 9 s (bands at 126 k-points) to 16 s (bands at 320 k-points) on 16 vCPUs (AMD EPYC), summing to 80 s.", "BoltzTraP2, band interpolation and Boltzmann transport, 4 runs (10 atoms, 6 bands): from 6 s (56 irreducible k-points) to 13 s (798 irreducible k-points) on 4 vCPUs (AMD EPYC), summing to 35 s.", "Together these used 26 vCPU-minutes."]}}